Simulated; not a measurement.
{"film": "amorphous InGaZnO₄ of low density (5.53 g/cm³)", "defect": "a doubly ionised oxygen vacancy", "series": "Oxygen vacancies in whole cells of amorphous In–Ga–Zn oxides, from film to film", "method": "Plane-wave PAW DFT in our DFT code, at the one k-point (¼, ¼, ¼) and at the film's own fixed lattice. r²SCAN found the structures, with the middle of a smooth cutoff at 330 eV in the searches and then at 540 eV. HSE06, DD-PBE0 and HISS are single points at those structures, at 510 eV. DD-PBE0 has 1/ε∞ = 0.292 of exact exchange, by the film's calculated ε∞, and HISS is a double range-separated hybrid. An even number of electrons was relaxed without spin, and then tested for a lower magnetic state in r²SCAN, but not in the hybrids. \"HSE06, relaxed\" has each structure converged again in HSE06. The search alone was at the k-point (½, ½, ½). A site is named by the metals about its O in the perfect film. A vacancy's site is the O's place that is left over when all O are matched to those by the least movement. The vacancy was relaxed at every O, and again with each near O halfway into it. Further starts came from a learned potential, which relaxed nine hard shakes at every O, and annealed the 16 lowest sites for 16 ps at up to 900 K. The neutral vacancy was relaxed at every O and about the lowest ionised forms, with metals drawn together, but had no anneal of its own, which may raise the level. A neutral form counts only if it keeps its electrons, though one that gives them to the conduction band may lie lower. A minimum or a hop wasn't kept if its atoms that move over 0.5 Å (16 or more, for a neutral form) form a chain across the cell, and so join their own images. A glass can relax for good when it's disturbed. So at low or limiting minima the defect was undone and the film relaxed, and any gain of over 0.05 eV was added back there, and at each minimum that is nearer to that film than to the first. That test can miss a gain, so a low site may still owe some of its depth to one. It can also find a gain that a form hadn't taken, which puts that form too high. A vacancy's O was put back in its own place and in other holes, 24 of them for the lowest sites. A minimum's chain across the cell was counted from the first film. But once the search had ended, up to two refused minima of charge +2 were tested further, if they lay over 0.05 eV under the lowest and had no chain as counted from a film that had relaxed for good. Each was kept if it stayed that low after more tests for a gain, and also after allowing for its change against plain vacancies in a cell four times as large. A gain that those tests found was also added back at any kept minimum that is nearer to its film than to every earlier one. The table's energies are r²SCAN single points at 540 eV on the search's structures. An O's lowest minimum may also be one that the search for hops came upon, and the low sites were searched hardest. The cell's lowest were relaxed again at 540 eV. A linear fit of ours, of the hybrids' energies to interatomic distances, then picked any further minima of charge +2 that a hybrid might put under the lowest, and up to three of those were converged too. One was passed over if it lay in another relaxed film, or if its own or a neighbour's undoing showed a gain in r²SCAN, or by that fit one of over half its depth in a hybrid. No value is the fit's. A formation energy has the Fermi level at the same method's conduction edge, with the atoms at rest, counts O from ½O₂ and H from ½H₂, and has Kumagai and Oba's correction for a charge's images, as the mean over the cell's converged structures at that charge. The level is the Fermi level at which the lowest forms that were found at the two charges tie, wherever they lie in the cell. It's counted from that edge, so one in the gap is negative. Lengths, charges and harmonic wavenumbers are r²SCAN's. In, Ga and Zn count as bonded to O within 2.65, 2.35 and 2.5 Å, and to H within 2.45, 2.2 and 2.25. A bond to O is broken or made if it passes that by 0.15 Å on both sides.", "film's_making": "The film is modelled by 8 cubic, periodic and stoichiometric cells of 168 atoms, with no surface and no hydrogen of their own. A learned potential cooled each from a melt, at 10 K/ps from 1,900 to 700 K, in a swollen box that it then released, which left it less dense, with wider voids. r²SCAN relaxed the cells to zero pressure, though a cube keeps a shear stress of about 1 GPa, and aged them: it put a vacancy (neutral, and +2) or a proton at each O, or a hydride beside each metal atom, relaxed, undid that and relaxed again, and kept any form that was over 0.04 eV lower with no O–O or metal–metal bond. A wider search can still find lower ones. A sputtered or ALD film isn't made so, and its structure may differ.", "known_errors": "In six cells of different compositions, r²SCAN's search for the ionised vacancy went on with more starts at every O, about 65% more hops and a longer anneal at 1,000 K, which lowered the lowest site in two, by 0.05 and 0.15 eV (2 and 10% of the long-range barrier). None of those cells was of lowered density. A minimum that is nearer to several relaxed films than to the first takes the greatest of their gains, which may be too much. At the search's own sites every method takes r²SCAN's gain, which the lowest has in about a third of the cells. Some of a site's depth in a hybrid may be a gain of the film's that r²SCAN lacks. The remaining tests were of defects at single sites in such films. Forms in five compositions were relaxed again in cells eight times as large, in r²SCAN at the lower cutoff and with no new search. Some bare vacancies then gave their electrons to the band, and fell by 0.4 to 1.5 eV (30% of r²SCAN's gap or more), so the small cell can hold forms that a film wouldn't. They were all three neutral ones whose filled level lay within 0.3 eV of the conduction edge, three of 13 from there to 0.7, and seven of nine at +1 within 0.6, but none of 13 deeper forms. With electrons kept at the defect, 39 levels moved by 0.05 eV (root mean square; 4% of that gap), and 81 formation energies by 0.06, but 20 others, in which more than five atoms move over 0.5 Å, by 0.18 (15%). At the same structures, 16 r²SCAN levels differed in VASP by 0.04 eV, and 40 formation energies by 0.07 (root mean squares; 3 and 5% of the gap). From each method's conduction edge, 29 levels lay on average 0.57 eV higher in r²SCAN than in the RPA with G₀W₀'s edge, and 0.40 higher in HSE06 (19 and 14% of G₀W₀'s gap). DD-PBE0's and HISS's differed from the RPA's by 2 and 5% of it (root mean squares), though their gaps are 17% wider.", "lab_check": "We found no measured thermodynamic level or formation energy of this defect in an amorphous film, so those and their trends with composition are unchecked. In crystalline ZnO, each method makes the vacancy deep, with no stable +1 charge, as is observed. Its filled level's depth there was 32% (1.0 eV) less than its absorption peak's energy in HSE06, which misses our bar of 0.8 eV, and 9 to 11% less in DD-PBE0 and HISS. With no bar set, 53 neutral vacancies' filled levels in amorphous InGaZnO₄ were compared with the mean optical depths of states in two sorts of transistor, which were put down to vacancies only by comparison with DFT. On average HSE06's were 17 and 31% too shallow, DD-PBE0's 36 and 13% too deep, and HISS's within 15%. HSE06's gap of amorphous InGaZnO₄ is 21% under measured ones, and DD-PBE0's and HISS's are 8 to 9% over.", "cell": {"name": "cell 1", "atoms": "In24 Ga24 Zn24 O96", "side_Å": 13.11, "film's_density_g/cm³": 5.53, "defects_per_cm³": "4e+20"}, "table_in_r²SCAN": {"columns": "the O that was taken out and its metals; after a plain relaxation, the O whose place is vacant, the furthest move of an atom in Å and the energy; and the energy of the lowest minimum that was found with the first O's place vacant. Energies are in eV, over the table's lowest.", "rows": ["72 In3Ga 72 0.5 2.51 2.32", "73 In2GaZn 73 1.6 1.57 1.40", "74 InGaZn 74 0.5 1.67 0.79", "75 InGaZn2 75 1.4 3.14 3.14", "76 InGaZn 76 0.9 0.59 0.51", "77 InGa2Zn 77 0.3 2.38 2.38", "78 In2Ga 78 1.8 2.36 2.36", "79 In2GaZn 79 0.7 0.00 0.00", "80 In2Zn 80 0.8 1.62 1.62", "81 In2Ga2 103 2.0 1.18 1.90", "82 InZn3 82 1.0 1.85 1.85", "83 InGaZn2 83 0.6 1.75 1.20", "84 In3Zn 96 1.6 0.97 none", "85 In2Zn2 85 0.7 1.82 1.42", "86 InGaZn2 86 0.6 1.23 1.23", "87 InGaZn 87 0.6 2.52 2.16", "88 InZn3 88 1.3 2.77 2.10", "89 GaZn2 89 0.8 0.95 0.95", "91 InGaZn 91 1.0 0.77 0.58", "92 In2Zn2 92 0.9 1.36 1.20", "93 InGaZn2 93 0.5 3.04 3.04", "94 Ga2Zn 94 0.7 3.07 1.72", "95 In2Zn2 95 0.5 1.29 0.87", "96 InGaZn 96 1.2 0.97 0.97", "97 Ga2Zn 97 1.4 2.17 2.17", "98 Ga2Zn 98 1.5 1.71 1.70", "99 In3Zn 145 2.2 0.43 0.80", "100 In3Zn 100 0.8 1.99 1.74", "101 InGaZn 101 0.7 1.41 1.04", "102 GaZn3 167 2.9 1.88 4.01", "103 InGaZn 103 0.8 1.18 0.16", "104 In3Zn 104 1.3 1.01 1.01", "105 In2GaZn 105 0.8 1.97 1.97", "106 In3Zn 106 0.7 2.01 1.81", "107 InGaZn2 107 1.2 2.19 2.19", "108 In4 108 0.7 2.03 2.03", "109 Ga2Zn 109 1.1 1.23 0.37", "110 GaZn2 110 1.1 1.15 0.74", "111 InGa2 111 1.3 0.60 0.54", "112 InGa2 112 1.1 2.51 2.01", "113 InGa2Zn 113 1.0 1.28 0.60", "114 In2GaZn 79 2.7 0.00 none", "115 InGa2 104 1.6 1.59 1.45", "116 In2Zn2 116 0.8 1.72 1.65", "117 InZn3 117 1.0 1.96 1.82", "118 In2Ga 118 1.2 1.12 1.12", "119 InGaZn 119 1.2 2.58 2.58", "120 InGa2 120 0.7 2.58 2.58", "121 In2Zn2 121 0.8 1.37 1.37", "122 InGa2Zn 122 0.7 2.65 2.59", "123 InGaZn 123 0.7 1.36 0.79", "124 In2Zn2 124 0.8 1.16 1.16", "125 In3 125 0.9 1.63 1.63", "126 InGaZn2 126 1.3 0.97 0.97", "127 InGaZn 127 1.2 1.55 1.31", "128 In2Ga 128 1.3 2.74 0.74", "129 Ga3 129 1.1 1.74 1.64", "130 Ga2Zn 130 1.0 3.25 3.25", "131 InGa2 126 2.2 0.97 1.58", "132 InGa2 132 0.6 2.61 2.18", "133 Ga2Zn 133 1.6 1.53 1.44", "134 Ga3 134 1.1 2.02 1.70", "135 Ga2Zn 135 1.1 1.64 1.64", "136 In3Ga 136 0.9 1.97 1.97", "137 In3 137 0.4 1.37 1.37", "138 GaZn3 138 1.5 0.90 0.83", "139 InGa2 147 2.4 0.76 1.80", "140 Ga3 167 2.5 1.88 none", "141 In2Ga 141 0.7 2.82 2.82", "142 In2Zn 142 1.2 1.10 1.10", "143 InGa2 143 1.3 1.10 1.10", "144 InZn3 144 0.7 1.09 0.56", "145 In3Ga 145 0.9 0.43 0.22", "146 InGaZn 146 0.8 1.53 1.17", "147 In3Zn 147 0.5 0.76 0.76", "148 InGaZn2 148 0.5 0.79 0.79", "149 InGaZn 149 1.0 1.46 1.37", "150 In2GaZn 150 1.4 2.07 2.07", "151 In2Zn2 151 1.2 1.71 1.71", "152 In2GaZn 152 0.6 1.77 1.77", "153 InGa2Zn 153 0.6 3.08 2.22", "154 InGa2 154 1.3 2.00 0.89", "155 InGaZn 155 0.7 1.96 1.48", "156 In2Zn2 156 0.7 1.48 1.46", "157 In2Ga 79 2.2 0.00 none", "158 In2Ga 158 1.0 1.11 0.96", "159 In2Zn 159 0.6 1.44 1.36", "160 InGaZn 110 1.7 0.88 1.09", "161 In3Zn 161 0.8 1.79 1.61", "162 In2Zn2 162 0.7 1.07 1.07", "163 Ga2Zn 163 1.5 2.38 1.79", "164 InGaZn 164 1.0 1.11 1.11", "165 InGa2Zn 165 1.1 2.60 2.34", "166 InGa2 166 1.3 1.08 1.07", "167 InGaZn 167 0.7 1.88 1.65"], "after_a_plain_relaxation": {"mean_eV": 1.63, "standard_deviation_eV": 0.73, "mean_by_metals_eV": {"In2GaZn": "1.23 at 6 sites", "In3Zn": "1.28 at 7 sites", "In2Zn": "1.39 at 3 sites", "In2Zn2": "1.44 at 9 sites", "InGaZn": "1.53 at 17 sites", "InGa2": "1.58 at 10 sites", "In3Ga": "1.64 at 3 sites", "In2Ga": "1.69 at 6 sites", "InGaZn2": "1.87 at 7 sites", "Ga3": "1.88 at 3 sites", "InZn3": "1.92 at 4 sites", "Ga2Zn": "2.12 at 8 sites", "InGa2Zn": "2.40 at 5 sites"}}}, "cell's_gap_eV": {"r²SCAN": 1.36, "DD-PBE0": 3.64, "HISS": 3.42, "HSE06, relaxed": 2.61}, "lowest_at_charge_+2": [{"site": "O 79 (In2GaZn)", "its_metals_in_the_perfect_film_(and_how_many_O_each_has)": "Zn at 1.98 Å (5 O), Ga at 2.03 Å (5 O), In at 2.21 Å (6 O), In at 2.29 Å (6 O)", "film's_change": {"furthest_move": "O by 0.69 Å", "move_over_0.5_Å": "1 O", "bonds_broken": "1 Zn–O"}, "atoms_within_3.5_Å_xyz": "O 0.82 1.24 1.61; Zn -1.18 -1.10 1.52; O -1.66 -1.51 -0.25; In 2.31 0.50 0.23; O 1.35 1.27 -1.63; Ga -0.87 1.90 1.34; In 0.61 -0.87 -2.38; O 2.18 -1.22 -0.97; O -2.18 0.65 1.77; O -1.21 2.71 -0.30; O -1.27 -0.08 -2.87; O 0.02 -1.43 3.03; O 2.65 -0.78 1.96; O 0.59 -3.24 0.85", "formation_energy_eV": {"r²SCAN": 2.25, "HSE06": 2.44, "DD-PBE0": 3.39, "HISS": 3.32, "HSE06, relaxed": 2.51}}, {"site": "O 79 (In2GaZn)", "its_metals_in_the_perfect_film_(and_how_many_O_each_has)": "Zn at 1.98 Å (5 O), Ga at 2.03 Å (5 O), In at 2.21 Å (6 O), In at 2.29 Å (6 O)", "film's_change": {"furthest_move": "O by 0.65 Å", "move_over_0.5_Å": "1 O and 1 Zn", "bonds_broken": "2 In–O and 1 Zn–O"}, "atoms_within_3.5_Å_xyz": "O 0.81 1.25 1.59; Zn -1.19 -1.09 1.53; O -1.68 -1.53 -0.22; In 2.30 0.52 0.20; O 1.36 1.28 -1.65; Ga -0.88 1.91 1.35; In 0.64 -0.92 -2.40; O 2.20 -1.22 -0.97; O -2.21 0.67 1.77; O -1.21 2.71 -0.29; O -1.25 -0.12 -2.88; O -0.01 -1.40 3.03; O 2.66 -0.73 1.92; O 0.61 -3.27 0.94", "formation_energy_eV": {"r²SCAN": 2.29, "HSE06": 2.44, "DD-PBE0": 3.41, "HISS": 3.34, "HSE06, relaxed": 2.51}}, {"site": "O 79 (In2GaZn)", "its_metals_in_the_perfect_film_(and_how_many_O_each_has)": "Zn at 1.98 Å (5 O), Ga at 2.03 Å (5 O), In at 2.21 Å (6 O), In at 2.29 Å (6 O)", "film's_change": {"furthest_move": "O by 1.75 Å", "move_over_0.5_Å": "6 O, 1 In and 1 Ga", "bonds_broken": "2 In–O, 1 Ga–O and 2 Zn–O", "bonds_made": "3 In–O and 1 Ga–O"}, "atoms_within_3.5_Å_xyz": "Zn -1.12 -1.12 1.48; O -1.56 -1.53 -0.30; O 0.82 1.28 1.66; In 2.29 0.56 0.26; O 1.30 1.21 -1.58; Ga -0.88 1.89 1.37; In 0.66 -0.86 -2.40; O 2.22 -1.25 -0.95; O -2.19 0.64 1.76; O -1.20 2.72 -0.27; O -1.24 -0.15 -2.93; O -0.03 -1.34 3.06; O 2.65 -0.69 1.96; O 0.56 -3.20 1.09", "formation_energy_eV": {"r²SCAN": 2.31, "HSE06": 2.52, "DD-PBE0": 3.52, "HISS": 3.52}}, {"site": "O 103 (InGaZn)", "its_metals_in_the_perfect_film_(and_how_many_O_each_has)": "Ga at 1.85 Å (4 O), Zn at 1.94 Å (4 O), In at 2.17 Å (6 O)", "film's_change": {"furthest_move": "Zn by 1.40 Å", "move_over_0.5_Å": "2 Zn, 5 O, 1 Ga and 1 In", "bonds_broken": "2 In–O, 2 Ga–O and 1 Zn–O", "bonds_made": "1 In–O, 1 Ga–O and 1 Zn–O"}, "atoms_within_3.5_Å_xyz": "O 1.49 -0.92 0.76; O 1.15 1.12 -1.34; In 0.05 -2.16 -0.25; Ga 2.41 0.30 -0.29; O -1.88 2.10 0.28; O -1.14 -2.00 1.72; Zn -0.86 -0.43 2.72; O 0.70 -2.12 -2.27; O -1.80 -2.36 -1.18; Zn 1.08 3.03 -0.53; Ga -1.76 2.29 -1.59; O -1.01 1.27 -2.97; O 0.45 0.80 3.27; Ga 0.86 1.18 -3.13; O 2.95 1.63 0.86", "formation_energy_eV": {"r²SCAN": 2.45, "HSE06": 2.52, "DD-PBE0": 3.41, "HISS": 3.18, "HSE06, relaxed": 2.6}, "notes": ["The fit picked this site."]}], "lowest_at_charge_0,_from_216_starts": [{"site": "O 101 (InGaZn)", "trapped_electrons": {"of_the_highest_filled_level": "Zn with 3 O has 20% (and gains 0.46 e), In with 4 O has 19% (and gains 0.64 e)", "closest_of_those_metals": "Zn–In at 2.54 Å, against 3.26 in the perfect film"}, "film's_change": {"furthest_move": "O by 0.50 Å", "bonds_broken": "3 In–O and 1 Zn–O"}, "atoms_within_3.5_Å_xyz": "Zn -1.03 -0.98 -0.21; In 0.19 0.90 -1.41; Ga 2.05 -0.50 0.87; O 1.99 1.25 0.24; O 0.97 -1.58 1.89; O -2.00 -1.28 1.44; O -0.02 -2.73 -0.83; Zn -0.60 -0.89 2.76; O -0.64 2.76 -0.94; O 2.74 -1.38 -0.59; O -2.43 -1.19 -1.76; Ga 1.63 -2.33 -1.67; O 0.69 -1.45 -3.03"}, {"site": "O 101 (InGaZn)", "trapped_electrons": {"of_the_highest_filled_level": "Zn with 3 O has 20% (and gains 0.45 e), In with 4 O has 18% (and gains 0.64 e)", "closest_of_those_metals": "Zn–In at 2.56 Å, against 3.26 in the perfect film"}, "film's_change": {"furthest_move": "Zn by 0.49 Å", "bonds_broken": "2 In–O"}, "atoms_within_3.5_Å_xyz": "Zn -1.00 -1.01 -0.20; In 0.14 0.88 -1.49; Ga 1.95 -0.47 0.76; O 2.01 1.31 0.16; O 0.91 -1.59 1.79; O -2.01 -1.28 1.43; O 0.00 -2.74 -0.87; Zn -0.61 -0.90 2.76; O -0.66 2.75 -0.97; O 2.73 -1.29 -0.70; O -2.42 -1.19 -1.76; Ga 1.64 -2.31 -1.73; O 0.66 -1.42 -3.05", "formation_energy_eV": {"HSE06": 2.57, "DD-PBE0": 2.66, "HISS": 2.95}}], "level_(+2/0)_from_the_conduction_edge_eV": {"HSE06": 0.06, "DD-PBE0": -0.37, "HSE06, relaxed": 0.01}, "methods_agree_on_its_sign": false, "notes": ["In the search, the defect was undone at 52 minima of charge +2, and the film gained under 0.05 eV at each.", "Of the minima that the fit picked, 1 was converged and kept."], "run_times": ["rough r²SCAN relaxations of a search, in our DFT code, 13 runs (167 to 168 atoms): 42 to 586 s each on 8 vCPUs (AMD EPYC).", "rough r²SCAN relaxations of a search, in our DFT code, 103 runs (167 atoms): 11 to 59 s each on one H200.", "relaxations with a learned potential, and not DFT, 2 runs (167 atoms): 42 to 45 s each on one shared H100.", "anneals by molecular dynamics, and relaxations with a learned potential, and not DFT, 2 runs (167 atoms): 414 to 484 s each on one shared H100.", "r²SCAN single points at the search's sites, with the search for lower states, in our DFT code, 6 runs (167 atoms): 92 to 100 s each on one H200.", "r²SCAN relaxation and single point, in our DFT code, 10 runs (167 to 168 atoms): 12 to 30 s each on one H200.", "single points in HSE06, DD-PBE0, HISS, with the search for lower states, in our DFT code, 20 runs (167 to 168 atoms): 38 to 80 s each on one H200.", "HSE06 relaxation and single point, in our DFT code, 10 runs (167 to 168 atoms): 20 to 29 s each on one H200.", "single points in r²SCAN, HSE06, DD-PBE0, HISS, with the search for lower states, in our DFT code (168 atoms): 120 s on one H200.", "single points in HSE06, with the search for lower states, in our DFT code (168 atoms): 39 s on one H200.", "the whole cell's rough r²SCAN force constants, by finite differences, in our DFT code, 17 runs (167 atoms): 120 to 277 s each on one H200.", "r²SCAN saddle search and single point, in our DFT code, 10 runs (167 atoms): 13 to 24 s each on one H200.", "HSE06 saddle search and single point, in our DFT code, 10 runs (167 atoms): 30 to 40 s each on one H200.", "the molecule O₂ in each method, in our DFT code (2 atoms): 229 s on 8 vCPUs (AMD EPYC).", "r²SCAN relaxation and single point, in our DFT code (167 atoms): 293 s on 8 vCPUs (Intel Xeon).", "single points in HSE06, DD-PBE0, HISS, with the search for lower states, in our DFT code (167 atoms): 69 s on one H100.", "HSE06 relaxation and single point, in our DFT code (167 atoms): 25 s on one H100.", "the whole cell's rough r²SCAN force constants, by finite differences, in our DFT code (167 atoms): 146 s on one H100."]}